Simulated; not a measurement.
{"formula": "Al2Te5", "space_group": "C2/m", "property": "point defect", "of": {"defect": "Br on Te's site", "site": ["Te", "4i", 0.4116, 0, 0.1242]}, "method": {"name": "HSE06 supercell at one k-point, with the atoms held where r²SCAN+rVV10 left them after a search in PBEsol, and corrected for its size", "program": "VASP 6.6.1, with our DFT code for the band gap and the permittivities, and pydefect 0.10.1 for the correction", "known_error": "Twenty donors' levels were 0.13 eV from measured ones on average, but the eight deeper than 0.1 eV were 0.3 off and the worst 1.2."}, "notes": ["Only the nearest neighbours are listed, so longer bonds may be left out.", "The remaining notes are on the crystal's structure and ground state.", "Without spin–orbit coupling, a narrow gap in r²SCAN+rVV10 of a compound of Sb, Te, Hg or Tl can be too wide as well as too narrow."], "caution": "Some of these results are doubtful; see the notes after them.", "structure": {"cell": {"a": 13.705, "b": 4.168, "c": 9.945, "beta": 126.79}, "sites": [["Al", "4i", 0.3726, 0, 0.5972], ["Te", "2a", 0, 0, 0], ["Te", "4i", 0.182, 0, 0.607], ["Te", "4i", 0.4116, 0, 0.1242]], "relaxed_in": "r²SCAN+rVV10", "starting_structure": "a calculated one from the Materials Project"}, "values": {"host_band_gap_eV": 1.43, "stable_charges": null, "transition_levels": [{"charges": "+1/-1", "above_valence_band_eV": null, "below_conduction_band_eV": null}]}, "ground_state": {"method": "r²SCAN+rVV10", "program": "our DFT code", "energy_above_hull_meV_per_atom": 0, "magnetic_order": "none"}, "notes_on_the_results": {"notes": ["Charges from +1 to −1 were calculated, in a supercell of 49 atoms whose images lie 9.9 Å apart. There, at one mean-value k-point, away from Γ, VASP relaxed eleven defect structures with PBEsol, and then, with r²SCAN+rVV10, the best at each charge that the defect held. A relaxation stops, often at its first step in the second functional, once it is predicted to gain under 4 meV more in the first or 8 meV in the second, and that gain is counted. One that runs out of steps may have up to 50 meV left. The size correction (after Kumagai and Oba) uses a static permittivity of 8 to 55 by axis. Of three sites it is on the one that is lowest at a charge of +1, by 0.52 and 1.72 eV in PBEsol. Its other charges were started only there, and on another site its levels may differ.", "VASP then ran HSE06 on four of the defect's structures and on the perfect cell, with the atoms held. Those are the states that were stable in r²SCAN or might become so, and the hybrid hasn't tested any other charge. The valence-band top is the perfect cell's highest level, moved by r²SCAN's step from its k-point to the true top, and the gap of 1.4 eV is HSE06's by our DFT code. These values leave out spin–orbit coupling, which narrows the ground state's gap by 0.03 eV.", "As the Fermi level rises through the gap, the defect's charge seems to go from +1 to −1. (+1/−1) isn't settled: at a charge of 0, the study in r²SCAN, with self-interaction taken out, traps its electron, and the hybrid binds it less than that study does, and by under 0.6 eV if at all, on a structure from that study. Whatever that state's energy, the charges +1 and −1 cross 1.08 eV above the valence-band top and 0.35 eV below the conduction-band bottom, so the donor level is at least that deep. The charge of −1 may not be stable at all, since the state at a charge of 0 may lie lower.", "Counting from the valence-band top, the study from r²SCAN+rVV10's energies, in the same gap, has (+1/−1) at 1.03 eV.", "At a charge of +1, it has 1 Al at 2.32 Å, where Te had 1 Al at 2.57 Å and 2 Te at 3.02 Å (of which 2 Te are now 3.35 Å away), and lies 0.4 Å off the site. At a charge of −1, it has 1 Al at 2.40 Å, where Te had 1 Al at 2.57 Å and 2 Te at 3.02 Å (of which 2 Te are now 3.51 to 3.60 Å away), and lies 0.8 Å off the site, and one Al atom has moved 0.8 Å towards the defect's site.", "These further numbers aren't settled. A state at a charge of 0 isn't counted, since a carrier is bound less than in r²SCAN with its self-interaction taken out. If it is counted, then by HSE06's own states, at +1, 0 and −1, the metastable (+1/0) lies 0.12 eV below the conduction-band bottom."]}, "run_times": {"this_property": ["Our DFT code, r²SCAN single point, 2 runs (7 atoms): 9 s (48 k-points) and 14 s (180 k-points) on 4 vCPUs (AMD EPYC).", "Our DFT code, r²SCAN single point with band energies, 4 runs (7 atoms): from 9 s (48 k-points, bands at 10 k-points) to 16 s (48 k-points, bands at 61 k-points) on 4 vCPUs (AMD EPYC), summing to 54 s.", "Our DFT code, HSE06 single point with band energies (7 atoms, 81 k-points, bands at 8 k-points): 2.5 min on 16 vCPUs (AMD EPYC).", "Our DFT code, r²SCAN DFPT Γ-point phonons, permittivity and Born charges with their ground state (7 atoms, 81 k-points, 192-point k-mesh for the density and further k-points of its own for the field's response): 77 s on 16 vCPUs (AMD EPYC).", "pydefect, finite-size charge corrections, 15 runs: 2 to 4 s each on 4 vCPUs, summing to 44 s.", "Its runs, timed or not, include those on the perfect crystal, and the semilocal search for the defect's structures."]}}